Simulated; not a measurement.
{"formula": "Mg3ZrAg4", "space_group": "P4/mmm", "property": "optical response and colour of a metal", "method": {"name": "r²SCAN", "program": "dft", "known_error": "In our tests on 21 metals, its reflectance near 633 nm missed the measured one by 4 percentage points in the median, but by 19 to 28 in copper, TiN and AuAl₂, and in an earlier test by 38 in VN."}, "notes": ["The spectrum is that of independent particles, without local fields or spin–orbit coupling. The free electrons' damping isn't calculated, but taken as 0.1 eV. The transitions between bands are smeared by 0.1 eV, and their lifetimes, which would smooth peaks and dips, are left out.", "A reflectance is a flat surface's at normal incidence, and the colour is that of its mirror reflection in daylight. They and ε are means over polarisations. The film is free-standing and has that mean ε, and the sunlight is AM1.5G. The sphere is far smaller than the wavelength, and a value for a range is a mean over photon energy. The dip is the lowest clear local minimum from 390 to 750 nm, and its place is only rough.", "r²SCAN puts the filled d bands of Ag too high, so any transitions from them begin too low, in a true metal by some tenths of an eV. These are the figures of the magnetic order that is given, and can change much with that order. The plasma energy and colour can be far off if the moments are false.", "The lowest plasmon is taken as the first energy at which ε₁ rises through zero with an ε₂ under 2, or under 5 if that zero is sharp. The strongest peak of energy loss can lie far higher. Over 8 eV ε₁ often grazes zero, so the plasmon can be many eV wide, and another zero could have counted. Its energy hasn't been tested against measurement.", "The remaining notes are on the crystal's structure and ground state.", "r²SCAN can give a metal moments that are too large, or that the real one lacks, and can choose the wrong order."], "caution": "The crystal's structure or ground state is in some doubt; see the notes after the results.", "structure": {"cell": {"a": 3.241, "c": 14.111}, "sites": [["Mg", "1a", 0, 0, 0], ["Mg", "2g", 0, 0, 0.2425], ["Zr", "1b", 0, 0, 0.5], ["Ag", "2h", 0.5, 0.5, 0.1199], ["Ag", "2h", 0.5, 0.5, 0.3619]], "relaxed_in": "r²SCAN", "starting_structure": "a calculated one from the Alexandria database"}, "values": {"unscreened_plasma_energy_of_free_electrons_eV": 6.2, "least_unscreened_plasma_energy_over_polarisations_eV": 5.26, "polarisation_of_plasmon_and_onset": "across c", "lowest_plasmon_eV": 9.66, "interband_onset_eV": null, "reflectance_percent": {"450 nm": 62, "550 nm": 55, "633 nm": 57, "650 nm": 59}, "permittivity_at_633_nm": {"ε1": -5.6, "ε2": 11}, "dip_in_reflectance": {"wavelength_nm": 610, "reflectance_percent": 55}, "interband_ε2": {"0.5 eV": 101, "0.75 eV": 47, "1 eV": 24, "1.25 eV": 13, "1.5 eV": 8.6, "2 eV": 11, "3 eV": 8.7, "5 eV": 3.3}, "plasmonic_quality_−ε1/ε2_at_633_nm": 0.51, "colour_CIELAB": {"L*": 80, "a*": 2, "b*": -5, "C*": 5}, "sunlight_absorbed_by_an_opaque_piece_percent": 28, "daylight_through_a_10_nm_film_percent": 31, "width_of_hyperbolic_range_eV": 0.0, "absorption_of_a_small_sphere_in_water_um2_per_um3": {"400 to 700 nm": 21, "700 to 1350 nm": 4.0}, "mean_interband_ε2_from_800_to_2500_nm": 32}, "ground_state": {"method": "r²SCAN", "program": "dft", "energy_above_hull_meV_per_atom": 29, "magnetic_order": "ferromagnetic", "kind_of_order_is_decided_in_this_method": false}, "notes_on_the_results": {"notes": ["The free electrons' plasma energy is 6.20 eV (6.6 across c and 5.3 along c). The plasmon is given for light polarised across c, where the crystal conducts best. With the transitions between bands, the lowest plasmon lies at 9.66 eV, where that polarisation's ε₁ rises through zero and ε₂, with the free electrons' part, is 1.3.", "Up to 8 eV, the mean ε₂ of the transitions between bands has a local peak of 14 at 2.5 eV. For light polarised across c, the ε₂ of the transitions between bands is already over 1 at 0.3 eV, the lowest energy that is looked at, so no onset is given. A clear window, in which it stays under 1 just above the plasmon, is looked for only where the plasmon lies under 5 eV.", "At 633 nm, depending on the polarisation, it reflects 58% across c and 55% along c, a contrast of 3 points.", "The absorption of a small sphere of it in water has no strong, clear peak between 0.5 and 5 eV, but rises to 130 μm² per μm³ by 5 eV. The sphere's plasmon needs ε₁ near −3.5 and a small ε₂.", "The remaining notes are on the crystal's structure and ground state.", "The magnetic order is undecided, since the lowest states are too close to rank with confidence."]}, "run_times": {"this_property": ["r²SCAN single point with independent-particle optics (8 atoms, 576 k-points, 288-point k-mesh for the optics, 111 bands, k·p interpolation between the k-points, spin-polarised): 2.1 min on 4 vCPUs (AMD EPYC)."]}}